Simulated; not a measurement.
{"formula": "Sr4Cu2O7", "space_group": "P2_1/c", "property": "point defect", "of": {"defect": "Sr vacancy", "site": ["Sr", "4e", 0.2876, 0.7339, 0.4397]}, "method": {"name": "HSE06 supercell at one k-point, with the atoms held where r²SCAN left them after a search in PBEsol, and corrected for its size", "program": "VASP 6.6.1, with our DFT code for the band gap and the permittivities, and pydefect 0.10.1 for the correction"}, "notes": ["Only the nearest neighbours are listed, so longer bonds may be left out.", "The remaining notes are on the crystal's structure and ground state.", "In our tests on oxides and fluorides of Cu or Ag that is beyond divalent, the gap in r²SCAN was typically 45 to 65% narrower than HSE06's, which may itself be too wide."], "caution": "Some of these results are doubtful; see the notes after them.", "structure": {"cell": {"a": 6.711, "b": 5.449, "c": 10.74, "beta": 113.7}, "sites": [["Sr", "4e", 0.2876, 0.2247, 0.2051], ["Sr", "4e", 0.2876, 0.7339, 0.4397], ["Cu", "4e", 0.0006, 0.2437, 0.3831], ["O", "2a", 0, 0, 0], ["O", "4e", 0.0007, 0.5066, 0.7749], ["O", "4e", 0.3081, 0.7277, 0.1892], ["O", "4e", 0.3092, 0.2361, 0.4646]], "relaxed_in": "r²SCAN", "starting_structure": "a calculated one from the Materials Project"}, "values": {"host_band_gap_eV": 2.17, "stable_charges": null, "transition_levels": [{"charges": "+2/0", "above_valence_band_eV": null, "below_conduction_band_eV": null}, {"charges": "0/-2", "above_valence_band_eV": 1.21, "below_conduction_band_eV": 0.96}]}, "ground_state": {"method": "r²SCAN", "program": "our DFT code", "energy_above_hull_meV_per_atom": 0, "magnetic_order": "none"}, "notes_on_the_results": {"notes": ["Charges from +2 to −2 were calculated, in a supercell of 104 atoms whose images lie 10.9 Å apart. There, at one mean-value k-point, away from Γ, VASP relaxed 57 defect structures with PBEsol, and then, with r²SCAN, the best at each charge that the defect held. A relaxation stops, often at its first step in the second functional, once it is predicted to gain under 4 meV more in the first or 8 meV in the second, and that gain is counted. One that runs out of steps may have up to 50 meV left. The size correction (after Kumagai and Oba) uses a static permittivity of 11.6 to 16.5 by axis. Of two sites it is on the one that is lowest at a charge of −2, by 0.02 eV in PBEsol. Its other charges were started only there, and on another site its levels may differ.", "VASP then ran HSE06 on five of the defect's structures and on the perfect cell, with the atoms held. Those are the states that were stable in r²SCAN or might become so, and the hybrid hasn't tested any other charge. The valence-band top is the perfect cell's highest level, moved by r²SCAN's step from its k-point to the true top, and the gap of 2.2 eV is HSE06's by our DFT code.", "A hybrid can put a charge's structures and spins in another order than r²SCAN does, and tends to favour bonds between anions. So any other one that r²SCAN had relaxed was to be repeated too, if by r²SCAN's differences of energy it would come within 0.2 eV of being stable in HSE06, within 0.5 eV at a charge that HSE06 hadn't yet run, or within 0.8 eV where it has more such bonds than r²SCAN's choice. Two such states at a charge of +1 were left out, since r²SCAN holds their carriers only loosely. One of them may be stable all the same. No other came so near.", "As the Fermi level rises through the gap, the defect's charge seems to go from +2 to 0, then −2. (+2/0) isn't settled: at a charge of +1, its electron might trap itself in so polar a crystal, and no distortion that would trap it was calculated. Whatever that state's energy, the charges +2 and 0 cross 0.36 eV above the valence-band top and 1.81 eV below the conduction-band bottom. The charge of 0 may not be stable at all, since the state at a charge of +1 may lie lower. (0/−2) lies 1.21 eV above the valence-band top and 0.96 eV below the conduction-band bottom. It takes more than one electron at once (negative U), and there the charge −1 lies 0.18 eV higher.", "Counting from the valence-band top, the study from r²SCAN's energies, in the same gap, has (+2/0) unsettled at 0.35 eV; (0/−2) at 1.08 eV.", "At a charge of −2, its 8 nearest O (at first 2.47 to 2.75 Å away) move about 0.15 Å outwards. At a charge of 0, one O atom nearby moves 1.1 Å towards the site, and then has 1 O at 1.45 Å. At a charge of +2, one O atom nearby moves 1.1 Å towards the site, and then has 1 O at 1.44 Å, while one other O atom moves 0.7 Å, and 4 atoms have between them formed 2 O–O bonds of 1.44 to 1.48 Å.", "At a charge of 0, HSE06 leaves a force of 1.2 eV/Å, net of any in the perfect cell, on an atom, so that state might gain up to some tenths of an eV by relaxing.", "At a charge of +1 at least one starting structure didn't settle, or rearranged the whole cell, and is left out. At a charge of 0 or above, the vacancy's holes can bond the anions around it in many ways. So further starting structures brought those anions together, or moved one towards the empty site. The most promising new structures, if any, were also relaxed in r²SCAN, and count where it finds them clearly lower. A still lower one isn't ruled out."], "on_the_method": {"known_error": "This sort of defect wasn't checked systematically, but donors' levels deeper than 0.1 eV were 0.3 eV from measured ones on average, and anion vacancies' 0.5 eV."}}, "run_times": {"this_property": ["Our DFT code, r²SCAN single point (26 atoms, 36 k-points): 17 s on 4 vCPUs (AMD EPYC).", "Our DFT code, HSE06 single point with band energies (26 atoms, 50 k-points, bands at 5 k-points): 6.5 min on 16 vCPUs (AMD EPYC).", "Our DFT code, r²SCAN single point with band energies (26 atoms, 64 k-points, bands at 4 k-points): 11 s on 16 vCPUs (Intel Xeon).", "Our DFT code, r²SCAN DFPT Γ-point phonons, permittivity and Born charges with their ground state (26 atoms, 72 k-points, further k-points of its own for the field's response): 2.9 min on 16 vCPUs (AMD EPYC).", "pydefect, finite-size charge corrections, 53 runs: 1 to 7 s each on 4 vCPUs (AMD EPYC), summing to 2.5 min.", "Its runs, timed or not, include those on the perfect crystal, and the semilocal search for the defect's structures."]}}